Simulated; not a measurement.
{"formula": "Ta2CS2", "space_group": "P-3m1", "property": "vacancy", "of": {"defect": "C vacancy", "charge": 0}, "method": {"name": "r²SCAN+rVV10 supercell, relaxed in a fixed cell", "program": "dft", "known_error": "In 25 pure metals the vacancy's energy was 0.3 eV from the measured one on average and up to 1.1 eV off; no alloy or metallic compound was checked, and of magnetic compounds only two oxides, whose O vacancies were 0.3 and 0.9 eV too high."}, "notes": ["It is in a supercell of 60 atoms that repeats every 10.8 Å.", "In the compound the chemical potential of C is at most its element's, and wherever it is lower, the vacancy costs less by as much.", "The values leave out spin–orbit coupling."], "caution": "Some of these results are doubtful; see the notes after them.", "structure": {"cell": {"a": 3.275, "c": 8.623}, "sites": [["Ta", "2d", "1/3", "2/3", 0.1369], ["C", "1a", 0, 0, 0], ["S", "2d", "1/3", "2/3", 0.6769]], "relaxed_in": "r²SCAN+rVV10", "starting_structure": "a calculated one from the Materials Project"}, "values": {"formation_energy_with_its_atom_put_in_its_element_eV": 2.1, "the_same_with_no_atom_moved_eV": 2.6, "element_as": "graphite (space group P6_3/mmc)", "change_of_net_moment_muB": null}, "ground_state": {"method": "r²SCAN+rVV10", "program": "dft", "energy_above_hull_meV_per_atom": 14, "magnetic_order": "none"}, "notes_on_the_results": {"notes": ["Relaxing moves the nearest atoms: 6 Ta by 0.08 Å outwards.", "The vacancy is set against the supercell relaxed without it, which lies 0.02 eV under the undistorted crystal. A learned potential (PET-OMat) gave DFT its first guess, and found no other low minimum by pushing the atoms around this vacancy.", "It came out with a moment of 0.5 μB, which isn't settled, since r²SCAN gives false moments to some non-magnetic metals.", "The remaining notes are on the crystal's structure and ground state.", "The crystal lies 14 meV per atom above another structure of this formula, one from our own calculations in space group P3m1."]}, "run_times": {"this_property": ["The learned potential PET-OMat, relaxations of a supercell with a vacancy (59 atoms, 1 defect position): 28 s on 16 vCPUs (AMD EPYC).", "r²SCAN+rVV10 relaxation in a fixed cell, 3 runs (3×3×3 k-mesh): from 24 s (59 atoms, 7 steps) to 44 s (60 atoms, 8 steps) on 16 vCPUs (AMD EPYC), summing to 99 s.", "r²SCAN+rVV10 single point, 5 runs: from 19 s (59 atoms, 3×3×3 k-mesh, spin-polarised) to 96 s (59 atoms, 162 k-points, spin-polarised) on 16 vCPUs (AMD EPYC), summing to 3.7 min.", "r²SCAN+rVV10 single point, 2 runs (5 atoms): 8 s (324 k-points) and 14 s (1,944 k-points) on 4 vCPUs (AMD EPYC).", "Together these used 94 vCPU-minutes.", "Its runs, timed or not, include those on the perfect crystal, but not any shared ones behind its element's energy."]}}